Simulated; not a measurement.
{"formula": "Ba3S4I2", "space_group": "C2/c", "property": "point defect", "of": {"defect": "S vacancy", "site": ["S", "8f", 0.2014, 0.2901, 0.4001]}, "method": {"name": "DD-RSH-CAM supercell at one k-point, with the atoms held where r²SCAN+rVV10 left them after a search in PBEsol, and corrected for its size", "program": "VASP 6.6.1, with our DFT code for the band gap and the permittivities, and pydefect 0.10.1 for the correction", "known_error": "Seven anion vacancies' levels were 0.2 eV from measured ones on average."}, "notes": ["VASP then ran DD-RSH-CAM on three of the defect's structures and on the perfect cell, with the atoms held. Those are the states that were stable in r²SCAN or might become so, and the hybrid hasn't tested any other charge. The valence-band top is the perfect cell's highest level, moved by r²SCAN's step from its k-point to the true top, and the gap of 4.1 eV is DD-RSH-CAM's by our DFT code. These values leave out spin–orbit coupling, which hardly changes the ground state's gap. DD-RSH-CAM's share of exact exchange falls from 100% at short range to 22% at long range, which is the inverse of the crystal's electronic permittivity, and is half way between at 0.4 Å.", "The remaining notes are on the crystal's structure and ground state.", "The gap in r²SCAN+rVV10 is typically 20 to 30% too narrow, by our tests."], "caution": "Some of these results are doubtful; see the notes after them.", "values": {"host_band_gap_eV": 4.12, "stable_charges": null, "transition_levels": [{"charges": "0/-2", "above_valence_band_eV": null, "below_conduction_band_eV": null}]}, "structure": {"cell": {"a": 14.568, "b": 10.126, "c": 8.216, "beta": 101.91}, "sites": [["Ba", "4e", 0, 0.1776, 0.25], ["Ba", "8f", 0.1725, 0.4114, 0.7408], ["S", "8f", 0.0335, 0.4078, 0.9959], ["S", "8f", 0.2014, 0.2901, 0.4001], ["I", "8f", 0.1328, 0.0983, 0.9239]], "relaxed_in": "r²SCAN+rVV10", "starting_structure": "a calculated one from the Open Quantum Materials Database"}, "ground_state": {"method": "r²SCAN+rVV10", "program": "our DFT code", "energy_above_hull_meV_per_atom": 0, "magnetic_order": "none"}, "notes_on_the_results": {"notes": ["Charges from +2 to −2 were calculated, in a supercell of 54 atoms whose images lie 10.1 Å apart. There, at one mean-value k-point, away from Γ, VASP relaxed nine defect structures with PBEsol, and then, with r²SCAN+rVV10, the best at each charge that the defect held. A relaxation stops, often at its first step in the second functional, once it is predicted to gain under 4 meV more in the first or 8 meV in the second, and that gain is counted. One that runs out of steps may have up to 50 meV left. The size correction (after Kumagai and Oba) uses a static permittivity of 8.4 to 9.7 by axis. Of two sites it is on the one that is lowest at a charge of 0, by 0.11 eV in PBEsol. Its other charges were started only there, and on another site its levels may differ.", "The study in r²SCAN has these doubts. At a charge of −2, but for the move of the conduction-band bottom to HSE06's, electrons are bound hardly more deeply than in the perfect crystal, if at all, and may lie on the host. So that charge isn't counted. A separate search, for the crystal's doping limits, found this defect lower, with a formation energy at the valence-band top of 4.72 eV at a charge of −2, 7.35 eV at −3 and 9.35 eV at −4, though perhaps on another site. So a stable charge or a level may be missing or wrong here. Whether a charge more negative than 0 is stable isn't known, since that turns on an energy that this method can't give. The hybrid ran only on its structures, so a level beside a charge of −2 isn't settled here either.", "As the Fermi level rises through the gap, the defect's charge seems to go from 0 to −2. (0/−2) isn't settled, and came out 2.54 eV above the valence-band top and 1.57 eV below the conduction-band bottom. It takes more than one electron at once (negative U), and there the charge −1 lies 0.34 eV higher. No positive state was found to be stable in the gap.", "Counting from the valence-band top, the study from r²SCAN+rVV10's energies, in HSE06's gap of 3.3 eV, has (0/−2) at 2.00 eV. That puts (0/−2) 1.25 eV below HSE06's conduction-band bottom. Not all of that study's levels are settled.", "At a charge of 0, its nearest S (at first 2.10 Å away) moves about 0.3 Å inwards. At a charge of −2, its nearest S (at first 2.10 Å away) moves about 0.2 Å inwards."]}, "run_times": {"this_property": ["Our DFT code, r²SCAN DFPT permittivity and Born charges with their ground state (18 atoms, 30 k-points, further k-points of its own for the field's response): 23 s on 16 vCPUs (AMD EPYC).", "Our DFT code, RPA@r²SCAN dielectric matrix at one q-point with its ground state (18 atoms, 1 k-point, 2,474 empty bands, 100 eV screening cutoff): 76 s on 16 vCPUs (AMD EPYC).", "Our DFT code, DD-RSH-CAM single point (18 atoms, 18 k-points): 88 s on 32 vCPUs (AMD EPYC).", "Our DFT code, DD-RSH-CAM's screened stand-in single point with band energies (18 atoms, 18 k-points, bands at 2 k-points): 2.1 min on 32 vCPUs (AMD EPYC).", "Our DFT code, r²SCAN single point (18 atoms, 18 k-points): 14 s on 4 vCPUs (AMD EPYC).", "Our DFT code, r²SCAN single point (18 atoms, 72 k-points): 11 s on 16 vCPUs (AMD EPYC).", "Our DFT code, r²SCAN single point with band energies, 3 runs (18 atoms, 18 k-points): from 10 s (bands at 17 k-points) to 17 s (bands at 68 k-points) on 16 vCPUs (AMD EPYC), summing to 41 s.", "Our DFT code, HSE06 single point with band energies (18 atoms, 18 k-points, bands at 2 k-points): 2.5 min on 32 vCPUs (AMD EPYC).", "Our DFT code, r²SCAN single point with band energies (18 atoms, 36 k-points, bands at 4 k-points): 23 s on 4 vCPUs (AMD EPYC).", "Our DFT code, r²SCAN DFPT Γ-point phonons, permittivity and Born charges with their ground state (18 atoms, 30 k-points, further k-points of its own for the field's response): 71 s on 16 vCPUs (AMD EPYC).", "pydefect, finite-size charge corrections, 11 runs: 2 to 3 s each on 4 vCPUs (AMD EPYC), summing to 24 s.", "Its runs, timed or not, include those on the perfect crystal, and the semilocal search for the defect's structures."]}}